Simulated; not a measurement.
{"material": "amorphous Si₇₄H₂₁C₅ at 2.117 g/cm³", "family": "covalent amorphous films", "design": {"base": "Si", "second": "H", "second_percent": 21, "third": "C", "third_percent": 5, "fourth": null, "fourth_percent": 0, "packing": 94}, "nominal_atomic_percent": {"C": 5.0, "H": 21.0, "Si": 74.0}, "method": "One cell of this glass, which learned potentials quenched from the melt and DFT then relaxed. One cell's values scatter about the glass's. Springs hindered gas molecules from forming while it was hot, and where there is Si they also hinder any O from bonding to C or H. The density is an input. So fast a quench leaves far more dangling bonds than a real film has, and the composition may really crystallise or unmix. VASP then calculated the cells in r²SCAN+rVV10 at one k-point, without spin. A cell counts as relaxed if no force is over 0.15 eV/Å. A learned potential proposes how the ions follow a strain or a field, and directions in which it slides are pinned. That can leave one cell's modulus a fifth too high. The moduli are Voigt's averages, an upper bound. Neighbours are counted within 0.4 Å of the sum of their covalent radii but not across four-membered rings, and their means are over the atoms other than hydrogen. The mean bond length averages each kind of bond's median, and leaves out bonds to hydrogen. The formation energy is from the elements' crystals and molecules, whose runs had their own cutoff and k-meshes, with no correction. The electrons' responses are plain r²SCAN's. The spectrum is of independent electrons on a finer mesh, with the empty bands raised by HSE06's shift. The index is at 633 nm, from ε∞ in a finite field, with that spectrum's dispersion. A defect's absorption can pull a cell's index below √ε∞.", "check_against_measurements": {"summary": "Against measurements on deposited films, at their measured densities, this method's mean error, and its root-mean-square error in a change, were: Young's modulus 15% high and 31% (9 cases, and 4 with no value); index 31% high and 76% (10 cases, and 7 with no value); dielectric constant κ 4% low and 23% (13 cases, and 1 with no value). Over amorphous materials of all sorts, they were 1% high and 2% for 50 bond lengths, and 1% high and 13% for 53 coordination numbers. The index did no better than predicting no change. No formation energy or thermal conductivity was compared.", "properties": {"Young's modulus": {"bar": "missed, with an error in a change of 31%, against a bar of 22% and 143% for predicting no change", "least_change_taken_as_resolved": "37%"}, "dielectric constant κ": {"bar": "missed, with an error in a change of 23%, against a bar of 15% and 40% for predicting no change", "least_change_taken_as_resolved": "27%"}, "mean bond length": {"bar": "missed, with an error in a change of 2.7% among films, against a bar of 2% and 22% for predicting no change", "least_change_taken_as_resolved": "4%"}, "mean coordination number": {"bar": "missed, with an error in a change of 13% (15% among films), against a bar of 10% and 69% for predicting no change", "least_change_taken_as_resolved": "17%"}}, "failed": {"refractive index": "an error in a change of 76%, against a bar of 3.5% and 18% for predicting no change"}}, "caution": "Some of these results are doubtful; see the notes after them.", "atoms_in_the_cell": {"C": 6, "H": 24, "Si": 85}, "density_g_per_cm3": 2.117, "youngs_modulus_gpa": 91.988, "mean_coordination": 3.967, "mean_bond_length_angstrom": 2.321, "formation_energy_ev_per_atom": 0.194, "pressure_gpa": 1.344, "static_dielectric_constant": 13.005, "refractive_index": 3.969, "bulk_modulus_gpa": 57.993, "shear_modulus_gpa": 37.223, "electronic_dielectric_constant": 12.106, "hse06_gap_between_levels_at_gamma_ev": 0.949, "failures": [], "structure_from_the_learned_potential": {"cubic_cell_side_angstrom": 12.489, "positions_angstrom": {"C": [[1.836, 3.918, 11.346], [1.465, 6.587, 0.481], [8.265, 0.469, 11.209], [2.369, 0.629, 10.887], [7.615, 0.124, 0.025], [11.469, 0.022, 10.383]], "H": [[2.502, 3.509, 10.587], [1.913, 1.353, 10.216], [0.82, 3.612, 11.105], [7.532, 1.03, 0.622], [8.512, 12.077, 10.617], [10.633, 0.461, 9.842], [5.305, 11.499, 10.827], [10.242, 0.19, 0.726], [12.37, 0.179, 9.788], [9.887, 6.727, 0.749], [3.285, 1.05, 11.298], [8.178, 11.886, 0.612], [12.172, 2.7, 8.842], [11.591, 0.544, 11.332], [8.72, 0.936, 8.748], [1.733, 10.632, 11.752], [6.609, 12.22, 12.376], [7.592, 1.092, 10.618], [2.605, 12.207, 10.341], [2.121, 3.477, 12.301], [1.678, 0.41, 11.698], [11.454, 3.551, 11.988], [9.181, 1.036, 11.361], [9.981, 5.009, 10.123]], "Si": [[6.206, 4.739, 10.54], [4.315, 6.299, 10.734], [10.105, 11.216, 3.29], [0.36, 8.067, 0.197], [9.48, 7.674, 3.135], [1.666, 4.671, 3.544], [10.06, 6.504, 10.176], [0.831, 9.668, 11.071], [6.822, 8.553, 4.993], [11.537, 3.079, 5.635], [0.119, 9.663, 1.911], [9.101, 8.391, 5.63], [4.273, 2.352, 8.293], [0.147, 1.544, 1.96], [2.008, 5.778, 11.31], [7.233, 4.3, 0.159], [7.932, 11.453, 3.896], [0.448, 2.891, 7.573], [7.91, 3.215, 6.303], [2.074, 9.45, 7.203], [1.183, 5.867, 5.526], [8.094, 7.652, 9.725], [6.909, 0.878, 3.074], [5.179, 2.954, 0.244], [10.828, 9.685, 8.54], [5.579, 1.021, 4.971], [6.965, 10.716, 8.235], [2.257, 1.515, 4.912], [3.644, 11.329, 1.36], [8.899, 2.109, 2.915], [0.557, 2.658, 3.944], [4.824, 7.313, 5.065], [9.528, 2.001, 5.202], [8.28, 5.329, 7.113], [5.34, 2.631, 10.412], [1.127, 6.537, 9.202], [4.046, 2.02, 3.585], [1.72, 8.122, 5.289], [11.307, 11.219, 6.835], [12.444, 8.583, 3.94], [5.88, 10.261, 10.22], [3.932, 4.278, 3.33], [9.193, 12.277, 5.963], [10.181, 6.579, 6.693], [6.363, 8.5, 0.892], [10.537, 0.647, 2.115], [10.207, 9.555, 1.781], [4.163, 8.663, 10.533], [8.65, 9.138, 7.996], [11.451, 7.362, 8.556], [2.029, 11.758, 4.577], [1.192, 11.616, 6.752], [2.064, 8.672, 9.376], [0.459, 5.475, 1.678], [7.514, 9.138, 11.449], [6.535, 6.193, 1.389], [4.908, 0.967, 1.676], [4.365, 11.497, 5.15], [3.067, 7.158, 1.341], [4.09, 9.107, 0.334], [7.225, 5.003, 5.008], [11.432, 5.377, 5.208], [3.968, 4.488, 7.329], [10.866, 9.876, 5.017], [9.214, 4.014, 1.605], [6.834, 6.04, 8.75], [9.706, 9.644, 12.036], [7.808, 0.3, 7.768], [11.499, 6.572, 3.206], [6.715, 9.646, 2.973], [4.474, 10.234, 3.225], [1.692, 4.906, 7.559], [10.633, 7.475, 12.171], [4.596, 6.457, 8.408], [6.213, 1.81, 7.051], [11.593, 3.62, 0.985], [4.196, 8.375, 7.07], [8.175, 5.724, 2.953], [3.314, 8.182, 3.536], [4.478, 5.182, 1.292], [2.223, 1.331, 7.264], [5.675, 10.034, 6.454], [11.265, 10.655, 10.599], [1.414, 11.725, 2.208], [4.921, 5.039, 5.244]]}}, "structure_relaxed_by_dft": {"cubic_cell_side_angstrom": 12.489, "positions_angstrom": {"C": [[1.879, 3.877, 11.348], [1.49, 6.589, 0.47], [8.378, 0.416, 11.303], [2.337, 0.606, 10.903], [7.649, 0.074, 0.083], [11.52, 0.1, 10.303]], "H": [[2.571, 3.475, 10.603], [1.899, 1.363, 10.253], [0.871, 3.551, 11.084], [7.524, 0.992, 0.662], [8.586, 12.027, 10.683], [10.666, 0.52, 9.768], [5.217, 11.485, 10.895], [10.322, 0.101, 0.724], [12.412, 0.242, 9.686], [9.715, 6.845, 0.688], [3.255, 0.997, 11.342], [8.177, 11.841, 0.718], [12.118, 2.794, 8.852], [11.659, 0.649, 11.239], [8.691, 1.028, 8.816], [1.771, 10.61, 11.789], [6.65, 12.164, 12.375], [7.763, 1.099, 10.711], [2.567, 12.199, 10.323], [2.152, 3.435, 12.313], [1.629, 0.363, 11.695], [11.484, 3.543, 11.941], [9.324, 0.922, 11.509], [9.975, 4.987, 10.177]], "Si": [[6.205, 4.666, 10.5], [4.323, 6.271, 10.738], [10.008, 11.146, 3.289], [0.394, 8.077, 0.21], [9.646, 7.433, 2.26], [1.7, 4.673, 3.558], [10.004, 6.479, 10.183], [0.845, 9.684, 11.077], [6.829, 8.472, 5.019], [11.494, 3.127, 5.633], [0.145, 9.687, 1.893], [8.973, 8.479, 5.981], [4.243, 2.368, 8.316], [0.102, 1.547, 2.006], [2.038, 5.746, 11.307], [7.266, 4.291, 0.115], [7.895, 11.466, 3.983], [0.402, 2.942, 7.579], [7.889, 3.196, 6.268], [2.033, 9.451, 7.193], [1.134, 5.907, 5.485], [8.029, 7.632, 9.774], [6.892, 0.873, 3.114], [5.184, 2.956, 0.203], [10.854, 9.699, 8.56], [5.559, 1.077, 4.98], [6.915, 10.792, 8.291], [2.226, 1.54, 4.926], [3.688, 11.342, 1.367], [8.902, 2.043, 2.907], [0.536, 2.695, 3.969], [4.791, 7.302, 5.122], [9.524, 1.98, 5.193], [8.295, 5.284, 7.138], [5.468, 2.495, 10.395], [1.121, 6.528, 9.226], [4.008, 2.051, 3.617], [1.646, 8.161, 5.251], [11.261, 11.145, 6.757], [12.356, 8.558, 3.895], [5.82, 10.276, 10.254], [3.961, 4.302, 3.329], [9.136, 12.278, 6.029], [10.156, 6.599, 6.715], [6.384, 8.503, 0.928], [10.524, 0.567, 2.132], [10.255, 9.654, 1.65], [4.141, 8.639, 10.555], [8.623, 9.231, 8.179], [11.452, 7.362, 8.59], [2.043, 11.783, 4.559], [1.164, 11.621, 6.707], [2.049, 8.67, 9.372], [0.538, 5.43, 1.671], [7.485, 9.16, 11.463], [6.529, 6.178, 1.353], [4.905, 1.003, 1.706], [4.382, 11.531, 5.169], [3.085, 7.174, 1.366], [4.091, 9.119, 0.348], [7.27, 5.054, 5.027], [11.367, 5.426, 5.164], [3.942, 4.492, 7.328], [10.725, 9.757, 4.984], [9.233, 3.947, 1.599], [6.812, 6.019, 8.73], [9.706, 9.746, 11.919], [7.79, 0.365, 7.84], [11.553, 6.521, 3.107], [6.716, 9.625, 3.034], [4.492, 10.256, 3.257], [1.665, 4.946, 7.516], [10.679, 7.6, 12.062], [4.582, 6.472, 8.404], [6.177, 1.832, 7.069], [11.639, 3.601, 0.939], [4.184, 8.418, 7.094], [8.151, 5.692, 2.913], [3.322, 8.201, 3.571], [4.46, 5.207, 1.274], [2.171, 1.353, 7.277], [5.709, 10.05, 6.456], [11.322, 10.738, 10.56], [1.454, 11.73, 2.201], [4.945, 5.03, 5.256]]}}, "notes_on_the_results": {"known_limit": "A later test found that the cells of amorphous Si₇₄H₂₁C₅ at 2.117 g/cm³ (a packing of 94) have partly unmixed. On average, Si is 99% of the atoms in a cell's richer half and 53% in the other, where a random mix would give about 81% and 67%. The means over the cells may therefore depend on their size, and needn't be a uniform film's. "}, "run_times": ["melt and quenches on learned NEPs in LAMMPS, and an anneal on PET-MAD-S 1.6, 6 runs (113 to 115 atoms): 3,133 to 6,005 s each on 4 vCPUs (AMD EPYC, Intel Xeon).", "r²SCAN+rVV10 relaxation in VASP, 6 runs (113 to 115 atoms): 473 to 1,013 s each on 16 vCPUs (AMD EPYC, Intel Xeon).", "r²SCAN response to a field in VASP, 3 runs (113 to 115 atoms): 1,235 to 3,088 s each on 16 vCPUs (AMD EPYC, Intel Xeon).", "r²SCAN+rVV10 force constants in VASP, 3 runs (113 to 115 atoms): 813 to 899 s each on 16 vCPUs (AMD EPYC, Intel Xeon).", "r²SCAN+rVV10 elastic constants in VASP, 6 runs (113 to 115 atoms): 620 to 1,415 s each on 16 vCPUs (Intel Xeon).", "HSE06 levels in VASP, 4 runs (113 to 115 atoms): 132 to 867 s each on 16 vCPUs (AMD EPYC, Intel Xeon).", "r²SCAN optical spectrum in VASP, 4 runs (113 to 115 atoms): 540 to 844 s each on 16 vCPUs (AMD EPYC, Intel Xeon).", "r²SCAN response to a field in VASP, with no result: 46 s on 16 vCPUs (Intel Xeon)."]}